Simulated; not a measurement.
{"formula": "ErNiAl4", "space_group": "Cmcm", "property": "electron–phonon coupling and superconductivity", "method": {"name": "Harmonic phonons and their coupling to the electrons by linear response in r²SCAN, without spin–orbit coupling, and then the isotropic Eliashberg equations, with an assumed μ* of 0.13, the conventional value (arXiv:cond-mat/9604124), which we take at the phonons' root mean square energy", "program": "our DFT code", "known_error": "In our tests on 39 superconductors it gave 0.3 to 5.5 times the measured transition temperature, and typically 1.3 times, on 20 its λ was typically 1.5 times the value inferred from experiment, and a few metals that hardly superconduct, or don't, got transitions of up to 12 K, but no crystal in those tests has 4f moments."}, "notes": ["The mesh of phonons stands for a supercell 12 Å wide. The electrons' smearing of 0.4 eV, with which the phonons were calculated, can hide a weak charge-density wave. For the sums over the Fermi surface, the phonons and their coupling were interpolated onto a much denser mesh.", "The anisotropic transition temperature is from equations that let the gap vary over the Fermi surface, and follow the density of states away from the Fermi level.", "The 4f moments of Er, which would break the pairs and could remove any transition, are left out.", "A transition temperature of zero means that none was found down to 0.1 K.", "The remaining notes are on the crystal's structure and ground state.", "Er is calculated as trivalent, with its 4f electrons held in the core, so their moment and levels are left out. Its PAW file is pslibrary's, regenerated with an added f projector that was set by agreement with VASP."], "caution": "Some of these results are doubtful; see the notes after them.", "structure": {"cell": {"a": 4.018, "b": 15.223, "c": 6.581}, "sites": [["Er", "4c", 0, 0.3809, 0.25], ["Ni", "4c", 0, 0.7272, 0.25], ["Al", "4a", 0, 0, 0], ["Al", "4c", 0, 0.5762, 0.25], ["Al", "8f", 0, 0.1886, 0.0534]], "relaxed_in": "r²SCAN", "starting_structure": "a calculated one from the Materials Project"}, "values": {"electron_phonon_coupling_lambda": 0.34, "lambda_by_the_element_that_moves": {"Er": 0.1, "Ni": 0.05, "Al": 0.19}, "three_lowest_branches_share_of_lambda_percent": 19, "most_strongly_coupled_share_of_the_zone_that_gives_half_of_lambda_percent": 45, "superconducting_temperature_without_4f_moments_K": 0.0, "superconducting_temperature_at_other_mu_star_without_4f_moments_K": {"0.10": 0.3, "0.16": 0}, "superconducting_temperature_anisotropic_without_4f_moments_K": 0.12, "sommerfeld_coefficient_with_phonon_enhancement_mJ_per_K2_per_mol_of_formula_units": 6.8, "states_of_both_spins_at_fermi_level_per_eV_per_atom": 0.36, "plasma_energy_eV": 4.5, "root_mean_square_fermi_speed_1e6_m_per_s": 0.6, "coupling_weighted_logarithmic_mean_phonon_energy_meV": 20, "coupling_weighted_root_mean_square_phonon_energy_meV": 25, "lambda_times_mean_square_phonon_energy_meV2": 220, "phonon_energy_below_which_half_of_lambda_lies_meV": 22, "highest_phonon_energy_meV": 52}, "ground_state": {"method": "r²SCAN", "program": "our DFT code", "energy_above_hull_meV_per_atom": 0, "magnetic_order_without_4f_moments": "none"}, "notes_on_the_results": {"notes": ["The density of states is averaged over much less than 0.1 eV, and a mean over that range differs from it.", "With an eighth of the points on the mesh for the Fermi surface, λ comes out within 1%. The density of states on the mesh for the Fermi surface is 6% above the converged one, so λ is probably about as much too high. The figure that is given for the states at the Fermi level is the converged one, and not the mesh's. The phonons' own mesh wasn't refined. At q = (0, 0, 0.5), q = (0, 1, 0), q = (0.5, 0.5, 0) and q = (0.5, 0.5, 0.5) in the reciprocal axes of the cell that is given, where a distortion would double the primitive cell, the phonons are merely interpolated, so an instability there could be missed."]}, "run_times": {"this_property": ["Our DFT code, r²SCAN single point (12 atoms, 48 k-points): 5 s on 4 vCPUs (AMD EPYC).", "Our DFT code, r²SCAN single point (12 atoms, 480 k-points): 11 s on 16 vCPUs (Intel Xeon).", "Our DFT code, r²SCAN relaxation (12 atoms, 200 k-points, 3 steps): 7 s on 16 vCPUs (AMD EPYC).", "Our DFT code, r²SCAN DFPT electron–phonon coupling with its ground state, Boltzmann resistivity and Eliashberg equations (12 atoms, 162 k-points, 6-point q-mesh, 3,072-point fine k- and q-mesh): 36 min on 60 vCPUs (AMD EPYC).", "Together these used 36 vCPU-hours."]}}